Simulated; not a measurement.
{"formula": "RbCuS", "space_group": "Pnma", "property": "electric field gradients and quadrupole couplings", "method": {"name": "r²SCAN+rVV10", "program": "dft", "known_error": "In our tests on 74 crystals, 83 quadrupole couplings of various elements lay typically 10% from the measured ones, and within 25% four times in five, though small ones can be far off."}, "notes": ["The gradients are for atoms at rest. Vzz is the tensor's principal value of largest size. A coupling is the size of eQVzz/h, for the isotope's tabulated quadrupole moment Q (Stone, IAEA, INDC(NDS)-0833, 2021).", "The remaining notes are on the crystal's structure and ground state.", "r²SCAN+rVV10 puts Cu's and Ag's filled d levels too high, so such a compound's gap is typically 0.6 to 1.1 eV too narrow, and can close."], "caution": "The crystal's structure or ground state is in some doubt; see the notes after the results.", "values": {"sites": {"Rb": {"Vzz_1e21_V_per_m2": -3.34, "asymmetry": 0.04, "isotope": "87Rb", "quadrupole_coupling_size_MHz": 10.8, "highest_NQR_line_MHz": 5.4}, "Cu": {"Vzz_1e21_V_per_m2": -9.48, "asymmetry": 0.04, "Vzz_axis": "towards a neighbouring S", "isotope": "63Cu", "quadrupole_coupling_size_MHz": 50.4, "highest_NQR_line_MHz": 25.2}, "S": {"Vzz_1e21_V_per_m2": -4.96, "asymmetry": 0.4, "isotope": "33S", "quadrupole_coupling_size_MHz": 8.32, "highest_NQR_line_MHz": 4.27}}}, "structure": {"cell": {"a": 11.199, "b": 5.297, "c": 6.427}, "sites": [["Rb", "4c", 0.1579, 0.25, 0.4817], ["Cu", "4a", 0, 0, 0], ["S", "4c", 0.4178, 0.25, 0.718]], "relaxed_in": "r²SCAN+rVV10", "starting_structure": "a calculated one, made by putting other elements into a structure from the Materials Project or the Crystallography Open Database and relaxing it with the learned potential PET-OMat"}, "ground_state": {"method": "r²SCAN+rVV10", "program": "dft", "energy_above_hull_meV_per_atom": 29, "magnetic_order": "none"}, "notes_on_the_results": {"notes": ["Among the atoms of Cu, Vzz lies along 4 different directions.", "By Löwdin's projections, Cu's d orbitals hold 9.78 electrons, and dxy + dx²−y² − (dxz + dyz)/2 − dz² is +0.18, with z along the axis of Vzz. These counts move charge from anions to cations, so they compare only between sites with like neighbours, and to about 0.03 electron. A positive imbalance makes Vzz more positive, but uneven p orbitals, which aren't counted, often outweigh it.", "The remaining notes are on the crystal's structure and ground state.", "The crystal lies 29 meV per atom above another structure of this formula, one from OQMD in space group Cmcm."]}, "run_times": {"this_property": ["r²SCAN+rVV10 single point with electric field gradients (12 atoms, 108 k-points): 29 s on 4 vCPUs (Intel Xeon).", "r²SCAN+rVV10 single point (12 atoms, 108 k-points): 38 s on 4 vCPUs (Intel Xeon).", "Together these used 4.5 vCPU-minutes."]}}